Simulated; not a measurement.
{"property": "hyperfine couplings of a paramagnetic defect, as ESR and ENDOR would see them", "host": "wurtzite GaN", "formula": "GaN", "defect": "Fe on a site of Ga next to a vacancy of N", "symbol": "Fe_Ga–v_N", "charge": 0, "spin_S": "2", "method": "Every coupling is calculated by DFT, and not measured, in the plane-wave PAW program VASP 6.6.1 (a patched build), with the tensors as in Szász, Hornos, Marsman and Gali (Phys. Rev. B 88, 075202). Each is under its method's name: the screened hybrid HSE06; DD-PBE0, an unscreened hybrid with a share of 1/ε∞ = 0.184 of exact exchange (with ε∞ from r²SCAN in our DFT code); the meta-GGA r²SCAN; or the GGA PBEsol. With less exact exchange a trapped carrier tends to spread further. The cell has 156 sites, on r²SCAN's lattice from our DFT code, with the Γ point alone, a cutoff of 405 eV and the PAW files Fe_pv, Ga_d_GW and N. The starting structure and the spin came from an earlier search over sites, shapes and spins, in r²SCAN and HSE06 in our DFT code. HSE06 relaxed it at that spin, aiming at forces under 0.05 eV/Å. Each method was then made self-consistent at that one structure and spin, from HSE06's orbitals. To show the one k-point's error, which is probably smaller in the hybrids, PBEsol was also run on a 2×2×2 Monkhorst–Pack mesh. The contact term includes VASP's perturbative term for the core's polarisation at Fe and N, which VASP finds with a GGA's potential in every method. It leaves out the frozen core's polarisation at Ga. No zero-field splitting is given, since this method can't give one for spins on heavier atoms or on separate anions. The calculation is scalar-relativistic, with no spin–orbit coupling, and so has no g shift and no orbital term. It has no vibrations either. Nuclear spins, moments and abundances are from EasySpin's table, after Stone (IAEA INDC(NDS)-0658 and 0650).", "lab_check": "For transition-metal guests' own nuclei, the method missed its check against 28 measured couplings: HSE06's median error in a coupling's size was 39%, with 8 within 30%. DD-PBE0's was 39%, r²SCAN's 51% and PBEsol's 48%. Even the 16 d³ and d⁵ ions of V to Fe, which have little orbital moment, were all too small in size in HSE06, by 30 to 57%. The 5 d⁷ and d⁸ ions of Co, Ni and Cu, whose orbital term is left out, were all too large, by 15 to 216%. For nuclei other than transition-metal guests' own, the method passed its check against 73 measured couplings of 45 centres: HSE06's median error in a coupling's size was 7%, with 65 within 30%. DD-PBE0's was 7%, r²SCAN's 10% and PBEsol's 19%. HSE06's median error in 16 measured quadrupole couplings' sizes was 8%, and 58 of 71 centres had the point group of their source's model. Signs weren't checked, and many of the measured values were read from abstracts or from others' tables. Another 8 measured centres have no finished calculation.", "known_error": "In tests in HSE06 on a few centres, the largest coupling of the atom with the most spin changed by up to 7% in a cell twice as large (5 centres, in SiC, AlN, Si₃N₄ and HfO₂), by up to 3% with a higher cutoff and finer grids (9 centres), and by under 1% when relaxed further (10). In the first two of those tests, weaker couplings changed by up to 11% and 6%. All of those were at the Γ point. For five more centres in smaller cells of InGaZnO₄, In₂O₃ and ZnO, three of them at a mean-value point, the higher cutoff and finer grids changed none by over 4%. In narrower gaps the spin reaches further, and the errors are larger: for Se⁺ in Si, in PBEsol, 512 sites on a mesh changed the nearest Si's coupling by about 20%, and a weaker one by over a factor of two. Each PAW file was tested on a few small radicals or free ions, against all-electron X2C in PySCF in the same functional, with the coupling's operator by our own code. Each isotope below has VASP's error in a for the worst test with s-like spin, and for the worst with pure p or d spin, whose a comes from polarisation alone, where there was such a test. Those errors are percentages of the all-electron HSE06 value, and a positive one lies on the side away from zero. With p or d spin, much of r²SCAN's and PBEsol's difference from HSE06 in a is this error in the core's treatment, so b and the atoms' spins compare the functionals more fairly. The field gradients weren't tested in that way. Quadrupole couplings of B, Zn, Ga, Ge and In may be somewhat off. Searching 61 defects again, with three times the random moves, found a lower state at 7 of their 183 stable charges (4%).", "definitions": "Couplings are for H = S·A·I, with the state's whole spin S, and include the sign of the isotope's magnetic moment. The isotropic part a is the contact term. The axial part b is half of the dipolar principal value of largest size, so an axial tensor has a + 2b along its axis and a − b across it. At g = 2, 28.0 MHz splits a line by 1 mT. Vzz is the electric field gradient's principal value of largest size, and η is |Vxx − Vyy|/|Vzz|. In the methods other than HSE06, b and Vzz are from the principal values whose axes lie nearest to HSE06's. An atom's spin is the net spin, in electrons, of all the space that is nearer to it than to any other atom, so a vacancy's is shared among its neighbours. The parts by angular momentum are those within its PAW sphere, which misses much of a diffuse orbital and can take in some of a neighbour's. Places are in Å from the defect's middle. They and the axes are in the Cartesian frame of the primitive cell below. A small v is a vacancy.", "notes": ["Spin lies in the d shell of Fe. Except in high-spin d⁵ and octahedral d³, the missing orbital term can change its couplings by up to a factor of three, or even their sign."], "structure_in_HSE06": {"in_words": "One Fe lies on a 4-fold site of Ga, with 3 N at 1.99 to 2.03 Å. A 4-fold site of N is empty, 1.85 Å from the Fe.", "atoms_as_element_x_y_z_spin": ["Fe -0.01 -0.01 -0.93 3.68", "Ga 0.00 1.80 1.53 -0.01", "Ga 1.56 -0.90 1.53 -0.01", "Ga -1.57 -0.91 1.57 0.01", "N -1.62 -0.93 -1.64 0.08", "N 1.64 -0.92 -1.65 0.06", "N 0.02 1.89 -1.65 0.06"]}, "spin_on_all_atoms_by_element": {"HSE06": {"Fe": 3.68, "Ga": 0.06, "N": 0.26}, "DD-PBE0": {"Fe": 3.63, "Ga": 0.07, "N": 0.29}, "r²SCAN": {"Fe": 3.59, "Ga": 0.06, "N": 0.35}, "PBEsol": {"Fe": 3.44, "Ga": 0.11, "N": 0.46}, "PBEsol on the mesh": {"Fe": 3.44, "Ga": 0.11, "N": 0.46}}, "isotopes": {"⁵⁷Fe": {"I": "1/2", "γ/2π_MHz/T": 1.379, "natural_abundance_percent": 2.119, "tests_on_radicals": {"with pure d spin": {"all_electron_a_in_HSE06_MHz": -40.0, "VASP's_error_percent": {"HSE06": -3, "r²SCAN": 23, "PBEsol": 2}}}}, "⁶⁹Ga": {"I": "3/2", "γ/2π_MHz/T": 10.248, "Q_barn": 0.171, "natural_abundance_percent": 60.108, "tests_on_radicals": {"with s-like spin": {"all_electron_a_in_HSE06_MHz": 1783, "VASP's_error_percent": {"HSE06": -1, "r²SCAN": -3, "PBEsol": 0}}, "with pure p spin": {"all_electron_a_in_HSE06_MHz": -310, "VASP's_error_percent": {"HSE06": 22, "r²SCAN": 31, "PBEsol": 5}}, "VASP's_error_in_b_in_HSE06_percent": -2}}, "¹⁴N": {"I": "1", "γ/2π_MHz/T": 3.078, "Q_barn": 0.02044, "natural_abundance_percent": 99.632, "tests_on_radicals": {"with s-like spin": {"all_electron_a_in_HSE06_MHz": 127, "VASP's_error_percent": {"HSE06": 2, "r²SCAN": 13, "PBEsol": 5}}, "with pure p spin": {"all_electron_a_in_HSE06_MHz": 26.2, "VASP's_error_percent": {"HSE06": 6, "r²SCAN": 67, "PBEsol": 22}}, "VASP's_error_in_b_in_HSE06_percent": 3}}}, "about_the_shells": "No symmetry was imposed on the runs. The approximate point group has those of the crystal's operations that keep the nearby atoms within 0.07 Å (0.2 Å in a flexible network, if its bonds match), and the main spins and their couplings within 15%, in HSE06 or on a mesh if one was run. Spins and tensors are averaged over it, since the supercell and its k-point often have less symmetry than the defect. Where they split like nuclei by more than that, the group found is too low. A shell is the nuclei of one element that lie about as far from the defect's middle and whose principal values match within about 5% of the largest, by symmetry or by chance. Its values are their mean, and its place, neighbours and axis are those of one of them. Only the defect's own atoms, those with the most spin and the most strongly coupled are given, and none that lies nearly as close to the defect's image in the next cell. The values are for one frozen structure, whose spin can be gathered on fewer atoms than ESR finds. A real centre that hops or tunnels between like distortions shows their average, and one on another of the host's sites may differ.", "approximate_point_group": "Cs", "shells": [{"nucleus": "⁵⁷Fe", "count": 1, "role": "the defect's own and the one with the most spin in HSE06", "place_Å": "-0.01 -0.01 -0.93", "neighbours": "3 N at 1.99 to 2.03 Å", "spin_on_each_atom": {"HSE06": 3.68, "DD-PBE0": 3.634, "r²SCAN": 3.592, "PBEsol": 3.435, "PBEsol on the mesh": 3.437}, "spin_in_its_sphere_in_HSE06": {"s": 0.028, "p": 0.059, "d": 3.479}, "isotropic_a_MHz": {"HSE06": -11.0, "DD-PBE0": -10.4, "r²SCAN": -6.97, "PBEsol": -7.88, "PBEsol on the mesh": -8.02}, "core's_part_of_a_in_HSE06_MHz": -29.9, "axial_b_MHz": {"HSE06": 5.5, "DD-PBE0": 5.34, "r²SCAN": 4.62, "PBEsol": 4.56, "PBEsol on the mesh": 4.54}, "principal_values_in_HSE06_MHz": [-17.2, -15.9, -0.03], "axis_of_b_in_HSE06": "0.85 0.49 -0.21"}, {"nucleus": "⁶⁹Ga", "count": 1, "place_Å": "-1.57 -0.91 1.57", "from_the_nearest_atom_with_the_most_spin_Å": 3.08, "neighbours": "3 N at 1.94 Å", "spin_on_each_atom": {"HSE06": 0.013, "DD-PBE0": 0.015, "r²SCAN": 0.02, "PBEsol": 0.021, "PBEsol on the mesh": 0.024}, "spin_in_its_sphere_in_HSE06": {"s": 0.002, "p": 0.004, "d": 0.001}, "isotropic_a_MHz": {"HSE06": 10.7, "DD-PBE0": 12.1, "r²SCAN": 21.5, "PBEsol": 19.3, "PBEsol on the mesh": 19.5}, "axial_b_MHz": {"HSE06": 1.05, "DD-PBE0": 1.12, "r²SCAN": 1.51, "PBEsol": 1.48, "PBEsol on the mesh": 1.69}, "principal_values_in_HSE06_MHz": [12.9, 9.98, 9.41], "axis_of_b_in_HSE06": "0.71 0.41 -0.56", "quadrupole_coupling_eQVzz/h_MHz": {"HSE06": 41.5, "DD-PBE0": 41.3, "r²SCAN": 39.9, "PBEsol": 40.6, "PBEsol on the mesh": 38.8}, "η_in_HSE06": 0.05}, {"nucleus": "⁶⁹Ga", "count": 1, "place_Å": "-1.58 -0.91 -3.59", "from_the_nearest_atom_with_the_most_spin_Å": 3.22, "neighbours": "4 N at 1.95 Å", "spin_on_each_atom": {"HSE06": 0.007, "DD-PBE0": 0.008, "r²SCAN": 0.009, "PBEsol": 0.011, "PBEsol on the mesh": 0.011}, "spin_in_its_sphere_in_HSE06": {"s": 0.002, "p": 0.004, "d": 0.002}, "isotropic_a_MHz": {"HSE06": 10.7, "DD-PBE0": 11.5, "r²SCAN": 12.4, "PBEsol": 14.6, "PBEsol on the mesh": 12.7}, "axial_b_MHz": {"HSE06": 0.98, "DD-PBE0": 1.05, "r²SCAN": 1.12, "PBEsol": 1.35, "PBEsol on the mesh": 1.35}, "principal_values_in_HSE06_MHz": [12.6, 9.99, 9.39], "axis_of_b_in_HSE06": "0.18 0.10 0.98", "quadrupole_coupling_eQVzz/h_MHz": {"HSE06": -3.36, "DD-PBE0": -3.37, "r²SCAN": -3.4, "PBEsol": -3.6, "PBEsol on the mesh": -3.53}, "η_in_HSE06": 0.02}, {"nucleus": "⁶⁹Ga", "count": 4, "place_Å": "-1.59 -2.75 -1.03", "from_the_nearest_atom_with_the_most_spin_Å": 3.16, "neighbours": "4 N at 1.92 to 1.96 Å", "spin_on_each_atom": {"HSE06": 0.008, "DD-PBE0": 0.009, "r²SCAN": 0.009, "PBEsol": 0.012, "PBEsol on the mesh": 0.012}, "spin_in_its_sphere_in_HSE06": {"s": 0.002, "p": 0.003, "d": 0.003}, "isotropic_a_MHz": {"HSE06": 9.31, "DD-PBE0": 10.0, "r²SCAN": 10.3, "PBEsol": 12.3, "PBEsol on the mesh": 13.7}, "axial_b_MHz": {"HSE06": 0.83, "DD-PBE0": 0.89, "r²SCAN": 0.97, "PBEsol": 1.17, "PBEsol on the mesh": 1.14}, "principal_values_in_HSE06_MHz": [11.0, 8.91, 8.03], "axis_of_b_in_HSE06": "0.07 0.97 -0.25", "η_in_HSE06": 0.78}, {"nucleus": "⁶⁹Ga", "count": 2, "place_Å": "3.20 0.01 -1.04", "from_the_nearest_atom_with_the_most_spin_Å": 3.21, "neighbours": "4 N at 1.91 to 1.96 Å", "spin_on_each_atom": {"HSE06": 0.006, "DD-PBE0": 0.006, "r²SCAN": 0.007, "PBEsol": 0.009, "PBEsol on the mesh": 0.009}, "spin_in_its_sphere_in_HSE06": {"s": 0.001, "p": 0.002, "d": 0.002}, "isotropic_a_MHz": {"HSE06": 4.66, "DD-PBE0": 5.16, "r²SCAN": 5.27, "PBEsol": 6.83, "PBEsol on the mesh": 7.8}, "axial_b_MHz": {"HSE06": 0.7, "DD-PBE0": 0.73, "r²SCAN": 0.79, "PBEsol": 0.88, "PBEsol on the mesh": 0.86}, "principal_values_in_HSE06_MHz": [6.07, 4.33, 3.59], "axis_of_b_in_HSE06": "0.95 0.22 0.24", "quadrupole_coupling_eQVzz/h_MHz": {"HSE06": -9.49, "DD-PBE0": -9.2, "r²SCAN": -8.46, "PBEsol": -7.97, "PBEsol on the mesh": -8.13}, "η_in_HSE06": 0.65}, {"nucleus": "¹⁴N", "count": 2, "place_Å": "1.64 -0.92 -1.65", "from_the_nearest_atom_with_the_most_spin_Å": 2.02, "neighbours": "3 Ga at 1.91 to 1.94 Å and 1 Fe at 2.02 Å", "spin_on_each_atom": {"HSE06": 0.061, "DD-PBE0": 0.07, "r²SCAN": 0.086, "PBEsol": 0.106, "PBEsol on the mesh": 0.106}, "spin_in_its_sphere_in_HSE06": {"s": 0.004, "p": 0.03}, "isotropic_a_MHz": {"HSE06": 2.87, "DD-PBE0": 2.99, "r²SCAN": 4.28, "PBEsol": 3.15, "PBEsol on the mesh": 3.13}, "core's_part_of_a_in_HSE06_MHz": -0.58, "axial_b_MHz": {"HSE06": 0.54, "DD-PBE0": 0.58, "r²SCAN": 0.69, "PBEsol": 0.72, "PBEsol on the mesh": 0.73}, "principal_values_in_HSE06_MHz": [3.94, 2.64, 2.03], "axis_of_b_in_HSE06": "0.82 -0.50 -0.28", "quadrupole_coupling_eQVzz/h_MHz": {"HSE06": -0.93, "DD-PBE0": -0.88, "r²SCAN": -0.79, "PBEsol": -0.68, "PBEsol on the mesh": -0.7}, "η_in_HSE06": 0.05}, {"nucleus": "⁶⁹Ga", "count": 2, "place_Å": "1.56 -0.90 1.53", "from_the_nearest_atom_with_the_most_spin_Å": 3.05, "neighbours": "3 N at 1.94 to 1.96 Å", "spin_on_each_atom": {"HSE06": -0.007, "DD-PBE0": -0.008, "r²SCAN": -0.021, "PBEsol": -0.011, "PBEsol on the mesh": -0.01}, "spin_in_its_sphere_in_HSE06": {"s": -0.001, "p": -0.004}, "isotropic_a_MHz": {"HSE06": -3.43, "DD-PBE0": -5.17, "r²SCAN": -21.2, "PBEsol": -19.1, "PBEsol on the mesh": -20.9}, "axial_b_MHz": {"HSE06": -0.2, "DD-PBE0": -0.28, "r²SCAN": -1.14, "PBEsol": -0.65, "PBEsol on the mesh": -0.59}, "principal_values_in_HSE06_MHz": [-3.82, -3.42, -3.04], "quadrupole_coupling_eQVzz/h_MHz": {"HSE06": 34.6, "DD-PBE0": 34.2, "r²SCAN": 31.2, "PBEsol": 32.2, "PBEsol on the mesh": 30.4}, "η_in_HSE06": 0.19}, {"nucleus": "¹⁴N", "count": 1, "place_Å": "-1.62 -0.93 -1.64", "from_the_nearest_atom_with_the_most_spin_Å": 1.99, "neighbours": "3 Ga at 1.92 to 1.95 Å and 1 Fe at 1.99 Å", "spin_on_each_atom": {"HSE06": 0.081, "DD-PBE0": 0.093, "r²SCAN": 0.116, "PBEsol": 0.137, "PBEsol on the mesh": 0.136}, "spin_in_its_sphere_in_HSE06": {"s": 0.004, "p": 0.038}, "isotropic_a_MHz": {"HSE06": 2.7, "DD-PBE0": 2.85, "r²SCAN": 4.63, "PBEsol": 3.01, "PBEsol on the mesh": 2.85}, "core's_part_of_a_in_HSE06_MHz": -0.75, "axial_b_MHz": {"HSE06": 0.45, "DD-PBE0": 0.5, "r²SCAN": 0.64, "PBEsol": 0.66, "PBEsol on the mesh": 0.67}, "principal_values_in_HSE06_MHz": [3.6, 2.31, 2.18], "axis_of_b_in_HSE06": "0.85 0.49 0.19", "quadrupole_coupling_eQVzz/h_MHz": {"HSE06": -1.01, "DD-PBE0": -0.95, "r²SCAN": -0.84, "PBEsol": -0.73, "PBEsol on the mesh": -0.75}, "η_in_HSE06": 0.21}], "agreement_between_methods": {"about": "Each is against HSE06. The overlap is 1 − Σ|s − s′|/Σ(|s| + |s′|) over all atoms, and is 1 where their spins are the same. The counts and the mean are over the shells above that have a principal value of 5 MHz or more in HSE06, and the mean is of the changes' sizes, in the principal value whose axis lies nearest to that of HSE06's largest.", "DD-PBE0": {"overlap_of_the_atoms'_spins": 0.99, "shells_with_the_same_sign_of_a": "5 of 5", "same_strongest_shell": true, "mean_change_in_the_largest_principal_value_percent": 8}, "r²SCAN": {"overlap_of_the_atoms'_spins": 0.97, "shells_with_the_same_sign_of_a": "5 of 5", "same_strongest_shell": false, "mean_change_in_the_largest_principal_value_percent": 32}, "PBEsol": {"overlap_of_the_atoms'_spins": 0.94, "shells_with_the_same_sign_of_a": "5 of 5", "same_strongest_shell": false, "mean_change_in_the_largest_principal_value_percent": 42}}, "host_crystal": {"space_group": "P6_3mc", "primitive_cell_Å": ["3.1839 0.0000 0.0000", "-1.5920 2.7574 0.0000", "0.0000 0.0000 5.1846"], "supercell_matrix": [[3, -1, 1], [-2, -3, 2], [1, -2, -2]], "nearest_image_Å": 12.6}, "run_times": ["a rough start in PBEsol or PBEsol+U, an HSE06 relaxation, and the couplings in HSE06 and then in the three other methods, and in PBEsol on a mesh, in VASP (155 atoms): 9,534 s on 32 vCPUs (AMD EPYC)."]}